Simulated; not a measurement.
{"property": "XPS core-level shifts at a defect", "host": "α-quartz SiO₂", "formula": "SiO2", "space_group": "P3_221", "defect": "Al on a site of Si next to C on a site of O", "symbol": "Al_Si–C_O(+3)", "charge": 3, "series": ["Core-level shifts of Al in α-quartz SiO₂", "Core-level shifts of the host's atoms around a guest on a site of Si next to C on a site of O in α-quartz SiO₂"], "method": "Every value is calculated by DFT, and not measured, in the plane-wave PAW program VASP 6.6.1. The cell has 144 sites, on a lattice from r²SCAN in our DFT code, with one mean-value k-point, a cutoff of 410 eV and the PAW files Al_GW, C, O and Si_GW. The start is the lowest state of this charge in an earlier search of many sites, shapes and spins, in r²SCAN and HSE06. Its relaxation is in the meta-GGA r²SCAN, as a closed shell. That state's bonds, charges and core levels are used to choose at most three atoms, within 5.5 Å of the defect. On that structure, r²SCAN, the screened hybrid HSE06 and the GGA PBEsol give each one's binding energy as the difference of two total energies (ΔSCF), without and with a whole core hole. Its electron leaves the cell, the valence electrons relax, and the atoms and the other core electrons are held. The hole has no spin, and there is no spin–orbit coupling. Such an energy holds a constant of the PAW file, so only its shift is given, from a reference in the same supercell. Our own code aligns each cell with the perfect one by its far atoms' core levels, and takes out the potential of a charged defect's images, as Kumagai and Oba's point charges (Phys. Rev. B 89, 195205) in the crystal's calculated static permittivity. Bader charges are from critic2, with the smooth valence density summed in the whole density's basins, so they can differ from all-electron ones. The warm-ups start from neutral atoms' density, which in a charged cell draws a harmless warning from VASP's mixer (BRMIX).", "definitions": "A positive shift is to a higher binding energy. It's that between two peaks of one sample, with one Fermi level, in the limit of few defects. A defect that moves the Fermi level also moves all the peaks together, which isn't counted. A charged defect's own potential is counted, with no screening by free carriers or by a nearby defect of the other sign. The initial-state part is from the Kohn–Sham core level in the ground state, and the screening part is the rest, which is negative where the electrons screen the hole better than at the reference. The final state is the one that an SCF with a closed shell reached, and there are no satellites, widths or intensities. Few atoms lie beside a dilute defect, so a shift doesn't show that its peak could be seen. A small v is a vacancy.", "lab_check": "This method missed its lab check, whose mark was a mean miss of 25%. On 36 shifts of a host's atom with one or two known bonds changed, r²SCAN's mean miss was 0.63 eV, or 56% of the measured shifts' mean size (59% in HSE06 and 52% in PBEsol). Of the 34 that were measured at 0.3 eV or more, it gave 33 the right sign and 1 almost no shift, but it gave the smaller shift of Si–H in silicon the wrong sign. All are lines of O, C, Si, Ge or As, so no metal's line was checked, and none was measured at a lone defect in a bulk crystal. They are of the same bond at a surface, at an interface or in a film, where its strain, screening and charge differ. Our shift was too large in 13 of the 14 where our defect was charged (mostly O–H), and too small in 15 of the 22 where it was neutral. On 6 shifts between two forms of a guest, mostly in heavily doped or implanted samples, r²SCAN's mean miss was 2.55 eV (89%), with every sign right. Most of that miss is from two shifts in SiO₂ between forms of opposite charge, which it made about 2.5 times too large.", "known_error": "In our tests in r²SCAN, a cell about twice as large moved 35 shifts at 16 charged defects by a mean 0.02 eV (1.5% of their mean size) and at most 0.08, and 12 shifts at 6 neutral ones by a mean 0.04 eV (6%) and at most 0.15, at a deep defect in silicon. A cutoff of 600 eV with harder PAW files for the light elements moved 20 shifts by a mean 0.01 eV (0.7%). Like atoms' core levels in the perfect cells differ by up to 0.04 eV, and mostly by under 0.01, so a shift of under 0.1 eV means little. Searching 61 defects again, with three times the random moves, found a lower state at 7 of their 183 stable charges (4%).", "notes": ["A list of an atom's neighbours stops at twelve or fourteen, and may skip mere contacts, so more atoms can lie within its range of lengths.", "In our tests on a few gas molecules, the frozen core of this PAW file for Al put two Al 2p shifts a mean 0.15 eV (12%) off all-electron ΔSCF's in PySCF."], "lines": [{"line": "C 1s", "atom": "C2", "which": "the defect's own C", "neighbours_in_r²SCAN": "1 O at 1.12 Å and 1 Si at 1.99 Å", "Bader_charge_in_r²SCAN_e": 1.03, "against": "the line of C_Si(0) in the same crystal", "no_value": {"r²SCAN": "With the core hole, the electrons didn't pass our tests of convergence."}}, {"line": "Al 2p", "atom": "Al3", "which": "the defect's own Al", "neighbours_in_r²SCAN": "4 O at 1.67 to 1.94 Å and 1 Si at 2.63 Å", "Bader_charge_in_r²SCAN_e": 2.49, "against": "the line of Al_Si(-1) in the same crystal", "shift_eV": {"r²SCAN": 5.36, "HSE06": 5.41, "PBEsol": 5.21}, "agreement_between_methods": "The three methods agree on the sign. They span 0.20 eV, or 4% of their mean size.", "parts_in_r²SCAN_eV": {"initial_state": 5.38, "screening": -0.02}, "alignment_and_images_included_in_r²SCAN_eV": 2.8, "reference_sites_in_r²SCAN": [{"neighbours": "4 O at 1.73 Å", "Bader_charge_e": 2.49}]}, {"line": "O 1s", "atom": "O1", "which": "part of the defect itself, on no site of O's own or sharing one", "neighbours_in_r²SCAN": "1 C at 1.12 Å", "Bader_charge_in_r²SCAN_e": -1.03, "against": "the line of O in the perfect crystal", "note": "With the hole the lowest empty level lies only 0.03 eV in r²SCAN and 0.03 eV in PBEsol above the highest filled one, at this k-point, and the far atoms feel only part of the charge that they do of a hole in the perfect crystal (70% in r²SCAN and 62% in PBEsol). So some charge may have fallen towards that hole, or another final state may lie close by, and this shift is less sure.", "shift_eV": {"r²SCAN": 6.43, "HSE06": 6.97, "PBEsol": 6.1}, "agreement_between_methods": "The three methods agree on the sign. They span 0.87 eV, or 13% of their mean size.", "parts_in_r²SCAN_eV": {"initial_state": 6.93, "screening": -0.5}, "alignment_and_images_included_in_r²SCAN_eV": 2.09, "reference_sites_in_r²SCAN": [{"neighbours": "2 Si at 1.61 to 1.62 Å", "Bader_charge_e": -1.62}]}], "structure_in_r²SCAN": {"shape": "One O lies between the sites, with 1 C at 1.12 Å, 8 O at 2.79 to 3.43 Å, 2 Si at 3.10 to 3.12 Å and 1 Al at 3.33 Å. One C lies 0.52 Å from a 2-fold site of O, with 1 O at 1.12 Å and 1 Si at 1.99 Å. One Al lies between the sites, with 4 O at 1.67 to 1.94 Å and 1 Si at 2.63 Å. A 4-fold site of Si is empty, 1.40 Å from the O, 1.71 Å from the C and 2.03 Å from the Al. A 2-fold site of O is empty, 1.41 Å from the O, 2.39 Å from the C and 2.82 Å from the Al. The two empty sites are 1.62 Å apart.", "largest_force_eV_per_Å": 0.03, "nearest_and_most_shifted_atoms": {"columns": "atom, x, y and z (Å from the defect's middle), Bader charge (e), and initial-state shift (eV; Al 2p, C 1s, O 1s and Si 2p) from its own site in the perfect crystal, or for one of the defect's own atoms from its reference", "rows": ["O1 1.011 0.113 0.309 -1.03 +6.93", "C2 0.987 -0.744 1.034 +1.03 +0.54", "Al3 -2.206 0.303 -0.537 +2.49 +5.38", "O4 -1.464 -1.178 -0.756 -1.61 +1.76", "O5 -1.533 1.199 0.703 -1.61 +1.56", "O6 -4.055 0.548 -0.724 -1.65 +3.94", "O7 -2.359 1.528 -2.038 -1.65 +4.13", "Si8 1.172 -2.424 2.077 +3.19 +3.08", "Si9 1.294 2.382 -1.819 +3.15 +3.90", "O10 0.024 2.223 -2.701 -1.60 +3.86", "O11 1.088 -3.341 0.789 -1.57 +2.78", "Si12 -3.919 2.005 -1.569 +3.21 +3.21", "O13 2.599 -2.154 2.686 -1.60 +2.67", "O14 2.614 1.689 -2.279 -1.58 +3.34", "O15 1.146 3.065 -0.425 -1.57 +3.42", "O16 3.661 1.063 0.754 -1.61 +1.88"]}, "references": {"Al_Si(-1)": "One Al lies on a 4-fold site of Si, with 4 O at 1.73 Å.", "C_Si(0)": "One C lies on a 4-fold site of Si, with 4 O at 1.39 to 1.40 Å."}, "primitive_cell_Å": ["4.9192 0.0000 0.0000", "-2.4596 4.2602 0.0000", "0.0000 0.0000 5.4160"], "supercell_matrix": [[-2, 1, 0], [-2, -3, 0], [2, 1, 2]], "nearest_image_Å": 13}, "run_times": ["r²SCAN relaxation in VASP, with core levels and a triplet's single point, 2 runs (144 atoms): 675 to 1,343 s each on 16 vCPUs (AMD EPYC).", "r²SCAN relaxation of the perfect cell in VASP, with core levels and Bader charges (144 atoms): 271 s on 16 vCPUs (Intel Xeon).", "r²SCAN relaxation in VASP, with core levels, a triplet's single point and Bader charges (144 atoms): 1,072 s on 16 vCPUs (AMD EPYC).", "r²SCAN single point in VASP, and its Bader charges in critic2, 4 runs (144 atoms): 188 to 196 s each on 16 vCPUs (AMD EPYC).", "r²SCAN single points without a core hole and with each, in VASP, from a semilocal warm-up, 4 runs (144 atoms): 248 to 3,419 s each on 16 vCPUs (AMD EPYC).", "HSE06 single point without a core hole, in VASP, from a semilocal warm-up, 3 runs (144 atoms): 608 to 873 s each on 16 vCPUs (AMD EPYC).", "HSE06 single point with a core hole, in VASP, from a semilocal warm-up, 4 runs (144 atoms): 789 to 1,044 s each on 16 vCPUs (AMD EPYC, Intel Xeon).", "PBEsol single points without a core hole and with each, in VASP, from a semilocal warm-up, 3 runs (144 atoms): 157 to 616 s each on 16 vCPUs (AMD EPYC).", "PBEsol single point without a core hole, in VASP, from a semilocal warm-up (144 atoms): 74 s on 16 vCPUs (Intel Xeon)."]}